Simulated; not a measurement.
{"formula": "LaPdGa2Ge", "space_group": "Imm2", "property": "orbital make-up of the electronic states", "method": {"name": "r²SCAN, with Löwdin's projections of the states", "program": "our DFT code", "known_error": "In our tests on 61 crystals, our DFT code and VASP agreed within 0.05 eV on a centre and 1 point on a share nine times in ten, but another choice of orbitals often changes a share by 10 to 60% of itself, and typically moves a centre by 0.1 eV, or by 0.3 for an early metal's d and 0.7 for a metal's p."}, "notes": ["Our DFT code projects the states on free atoms' orbitals, made orthogonal by Löwdin's method, and our own script averages over energy, so counts and shares are approximate.", "A shell's centre is the mean energy of the middle 80% of its filled states, over all its element's atoms, and its marks are the means around their 10% and 90% points. Its count includes its share of the bonds, so a formally empty shell has one too.", "Energies are from the Fermi level, and states are counted down to −12 eV, or −17 for La 5d, Ga 4s, Ga 4p, Ge 4s and Ge 4p. A shell may have gaps between its marks, so its centre is a mean and needn't be a level. Weight in a distant band can pull a mark far out, and the centre too.", "Densities of states are of both spins, and are converged to about 5%, except beside narrow peaks and in dips. Those at the Fermi level are averaged over about 0.1 eV, so beside a steep edge they take in its tail.", "The rest of the states lies in shells that aren't named, such as most elements' outer s, or in no orbital, as between the atoms. Most metals' empty p shells aren't projected on, so their neighbours' counts and shares take in part of that weight.", "The d shell of La is wide enough to take in part of the neighbours' states, so its weight in the filled states and at the Fermi level can be too high.", "The f shell of La is empty in the free atom, so its count is mixed in from other states, and its weight in the filled states and at the Fermi level depends much on the projection."], "values": {"filled_shells": {"La 5d": {"electrons_per_atom": 2.1, "centre_eV": -2.55, "lower_mark_eV": -7.9, "upper_mark_eV": -0.5}, "La 4f": {"electrons_per_atom": 0.2, "centre_eV": -1.93, "lower_mark_eV": -5.4, "upper_mark_eV": -0.3}, "Pd 4d": {"electrons_per_atom": 9.3, "centre_eV": -3.37, "lower_mark_eV": -4.7, "upper_mark_eV": -1.8}, "Ga 4s": {"electrons_per_atom": 1.0, "centre_eV": -7.16, "lower_mark_eV": -10.2, "upper_mark_eV": -2.3}, "Ga 4p": {"electrons_per_atom": 2.1, "centre_eV": -3.61, "lower_mark_eV": -8.5, "upper_mark_eV": -0.9}, "Ge 4s": {"electrons_per_atom": 1.2, "centre_eV": -9.2, "lower_mark_eV": -10.7, "upper_mark_eV": -3.9}, "Ge 4p": {"electrons_per_atom": 2.8, "centre_eV": -3.39, "lower_mark_eV": -6.9, "upper_mark_eV": -1.0}}, "states_at_the_fermi_level_per_eV_per_atom": 0.24, "mean_states_per_eV_per_atom_in_ranges_from_the_fermi_level": {"−1.5 to 0 eV": 0.46, "−0.3 to 0 eV": 0.28, "0 to 0.3 eV": 0.21, "0 to 1.5 eV": 0.41}, "shares_at_the_fermi_level_percent": {"La 5d": 34, "Ga 4p": 27, "Pd 4d": 13, "Ge 4p": 11, "La 4f": 5, "Ga 4s": 3, "Ge 4s": 2, "the rest": 5}, "states_at_the_fermi_level_per_eV_per_atom_of_its_element": {"La 5d": 0.4, "La 4f": 0.056, "Pd 4d": 0.15, "Ga 4s": 0.021, "Ga 4p": 0.16, "Ge 4s": 0.022, "Ge 4p": 0.13}}, "structure": {"cell": {"a": 4.235, "b": 4.306, "c": 10.732}, "sites": [["La", "2a", 0, 0, 0], ["Pd", "2b", 0, 0.5, 0.2532], ["Ga", "2a", 0, 0, 0.6202], ["Ga", "2b", 0, 0.5, 0.7462], ["Ge", "2a", 0, 0, 0.3852]], "relaxed_in": "r²SCAN", "starting_structure": "a calculated one from the Alexandria database"}, "ground_state": {"method": "r²SCAN", "program": "our DFT code", "energy_above_hull_meV_per_atom": 13, "magnetic_order": "none"}, "notes_on_the_results": {"notes": ["Within 1.5 eV of the Fermi level the density of states, per eV and atom and averaged over about 0.1 eV, is highest (0.77) at −1.25 eV. Within 1.5 eV of the Fermi level it is lowest (0.19) at +0.25 eV."]}, "run_times": {"this_property": ["Our DFT code, r²SCAN single point with density of states (5 atoms, 9×9×9 k-mesh, 17×17×17 k-mesh for the density of states): 30 s on 16 vCPUs (AMD EPYC)."]}}